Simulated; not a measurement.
{"formula": "Fe2RhIr9", "space_group": "P4/mmm", "property": "altermagnetism and spin splitting", "method": {"name": "r²SCAN", "program": "dft", "known_error": "Its classing of a given order agreed with a second analysis for all 137 antiferromagnets in our tests, so it is as sure as the calculated order and structure."}, "notes": ["The values leave out spin–orbit coupling.", "The remaining notes are on the crystal's structure and ground state.", "r²SCAN puts the magnetic metals Cr, Fe and Co too low in energy beside many of their compounds, so one that has been made can seem unstable, most of all where that element is among its competing phases.", "r²SCAN can give a metal moments that are too large, or that the real one lacks, and can choose the wrong order."], "values": {"is_altermagnet": false, "largest_spin_moment_within_a_sphere_μB": 3.23}, "structure": {"cell": {"a": 3.813, "c": 11.465}, "sites": [["Fe", "2g", 0, 0, 0.3354], ["Rh", "1a", 0, 0, 0], ["Ir", "1c", 0.5, 0.5, 0], ["Ir", "2e", 0, 0.5, 0.5], ["Ir", "2h", 0.5, 0.5, 0.3341], ["Ir", "4i", 0, 0.5, 0.1674]], "relaxed_in": "r²SCAN", "starting_structure": "a calculated one from the Alexandria database"}, "ground_state": {"method": "r²SCAN", "program": "dft", "energy_above_hull_meV_per_atom": 30, "magnetic_order": "antiferromagnetic"}, "notes_on_the_results": {"notes": ["In the calculated order, spins are opposed in all of the Fe–Fe pairs at 3.77 Å and in half at 3.81 Å. The real crystal's pattern can be another.", "It isn't an altermagnet, since a translation takes one spin's atoms to the other's, which makes the two spins' bands the same at every k-point. None of the orders that were searched is one."]}}